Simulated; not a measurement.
{"formula": "Cs2AgCeBr6", "space_group": "Fm-3m", "property": "relaxed structure and formation energy", "method": {"name": "r²SCAN+U (U = 1 eV on Ce)", "program": "dft", "known_error": "On oxides and halides of Ce and uranium in our tests, it missed measured formation enthalpies by 0.04 eV per atom on average."}, "notes": ["A learned potential took the relaxation's first steps, and DFT finished it. No distortion of lower symmetry was looked for, except any that an order of spins or orbitals brings, so the crystal may be unstable against one.", "The hull is built from a list of measured and predicted phases of these elements, in the same method. Most of those were relaxed by a learned potential and then loosely by DFT, which in a few left the potential's cell as it was.", "The energies of the metals with a U, and of O₂, F₂ and Cl₂, each have a shift that is fitted to measured formation enthalpies.", "The formation energy is relative to bcc Cs, fcc Ag, Ce's fitted energy and solid Br₂.", "Our list of phases has no other structure of this formula, so none was compared.", "The relaxed crystal is itself among the listed phases, one from the Materials Project.", "The electrons with a U may settle in several states, and this is the lowest that a search found in this cell. The moment on Ce is the spin alone, without the orbital moment, which opposes the spin and is usually larger.", "In our tests on UO₂, CeO₂ and CeF₃, the gap in r²SCAN+U was about 1 to 3 eV too narrow (against the measured gaps in Chen and Kaltsoyannis, J. Phys. Chem. C 126, 11426, 2022; Lukens et al., Chemical Science, 2023; and Itoh et al., Journal of Luminescence, 2009).", "r²SCAN+U can choose the wrong magnetic order, or give one to a crystal that really has none."], "caution": "Some of these results are doubtful; see the notes after them.", "structure": {"cell": {"a": 11.468}, "sites": [["Cs", "8c", 0.25, 0.25, 0.25], ["Ag", "4a", 0, 0, 0], ["Ce", "4b", 0.5, 0.5, 0.5], ["Br", "24e", 0.2477, 0, 0]], "relaxed_in": "r²SCAN+U (U = 1 eV on Ce)", "before_relaxation": {"source": "a calculated one from the Materials Project", "space_group": "Fm-3m", "cell": {"a": 11.589}, "sites": [["Cs", "8c", 0.25, 0.25, 0.25], ["Ag", "4a", 0, 0, 0], ["Ce", "4b", 0.5, 0.5, 0.5], ["Br", "24e", 0.2494, 0, 0]]}}, "values": {"formation_energy_eV_per_atom": -1.844, "energy_above_hull_meV_per_atom": 6, "band_gap_eV": 2.06, "gap_is_direct": true, "least_direct_gap_eV": 2.06, "density_g_per_cm3": 4.37, "volume_Å3_per_atom": 37.71, "magnetic_order": "ferromagnetic", "kind_of_order_is_decided_in_this_method": false, "net_moment_μB_per_formula_unit": 1.0, "dimensions_of_bonding": 3, "is_polar": false, "nearest_neighbours_Å": {"Ag–Br": 2.84, "Ce–Br": 2.89, "Cs–Br": 4.05}, "neighbours": {"Cs": "12 Br at 4.05 Å [CsBr₁₂ cuboctahedron]", "Ag": "6 Br at 2.84 Å [AgBr₆ octahedron]", "Ce": "6 Br at 2.89 Å [CeBr₆ octahedron]", "Br": "1 Ag at 2.84 Å, 1 Ce at 2.89 Å and 4 Cs at 4.05 Å"}, "lowest_mixture_of_other_formulas": [{"formula": "Cs2CeBr5", "space_group": "Pnma", "share_of_atoms": 0.8, "formation_energy_eV_per_atom": -2.199, "structure_is_by_analogy": true}, {"formula": "AgBr", "space_group": "Fm-3m", "share_of_atoms": 0.2, "formation_energy_eV_per_atom": -0.456, "structure_is_from": "the Materials Project"}], "energy_above_that_mixture_meV_per_atom": 6}, "notes_on_the_results": {"notes": ["Another state ties with parallel spins, which are shown by convention.", "Through its 6 Br, Ag shares corners with 6 Ce. Through its 6 Br, Ce shares corners with 6 Ag. That count leaves out Cs.", "The magnetic order is undecided, since the lowest states are too close to rank with confidence. The spins lie 8.1 Å or more apart and hardly couple, so they would be paramagnetic at all but the lowest temperatures.", "Occupations of the f shells' natural orbitals, out of 1 for each spin, with U = 1 eV on Ce: Ce, majority 1.00, 0.04 × 3, 0.01 × 3 and minority 0.02 × 3, 0.01 × 3, 0.00.", "The band gap is direct, at L. Both edges of the gap belong to the majority spin. The valence bands are as high at W, to within 0.01 eV."]}, "run_times": {"relaxation_and_ground_state": ["r²SCAN+U single point, 11 runs: from 15 s (10 atoms, 3×3×3 k-mesh, light settings) to 1.8 min (10 atoms, 3×3×3 k-mesh, spin-polarised) on 4 vCPUs (Intel Xeon), summing to 9.2 min.", "r²SCAN+U single point (20 atoms, 16 k-points, spin-polarised, light settings): 15 s on 16 vCPUs (Intel Xeon).", "r²SCAN+U search for the lowest filling of the orbitals, 3 runs (10 atoms, 2×2×2 k-mesh, spin-polarised, light settings): 18 to 29 s each on 4 vCPUs (Intel Xeon), summing to 75 s.", "r²SCAN+U relaxation (10 atoms, 3×3×3 k-mesh, spin-polarised, 8 steps): 3.7 min on 4 vCPUs (Intel Xeon).", "r²SCAN+U relaxation, 5 runs (spin-polarised): from 47 s (10 atoms, 3×3×3 k-mesh, 2 steps) to 3.2 min (20 atoms, 64 k-points, 2 steps) on 16 vCPUs (Intel Xeon), summing to 8.1 min.", "r²SCAN+U single point with band energies, 2 runs (10 atoms, 128 k-points, spin-polarised): 35 s (bands at 56 k-points) and 83 s (bands at 67 k-points) on 16 vCPUs (Intel Xeon).", "Together these used 3.7 vCPU-hours."]}}